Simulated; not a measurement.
{"material": "amorphous Si₅₅Y₄₀B₅ oxide", "nominal_atomic_percent": {"B": 1.8, "O": 63.96, "Si": 19.82, "Y": 14.41}, "how_its_cells_were_made": "The learned potential PET-MAD-S 1.6 cooled 6 melts of about 98 atoms (starting temperature 3800 to 4500 K) at 110 to 120 K/ps, with its pressure corrected to DFT's, to 45% of their starting temperature, and then to 300 K in a few ps. VASP, in r²SCAN+rVV10 without spin, then relaxed each glass's atoms and volume at 0 K. Springs kept the hot anions from pairing. So fast a quench leaves more disorder than a real glass has, and the composition may really crystallise or unmix.", "cell": "Number 2 of 6. One cell's values scatter about the glass's.", "atoms_in_the_cell": {"B": 2, "O": 62, "Si": 19, "Y": 14}, "structure": {"method": "A learned potential's quench, last relaxed in r²SCAN+rVV10 by our DFT code.", "cubic_cell_side_angstrom": 10.798, "positions_angstrom": {"B": [[4.1, 8.5, 7.12], [4.27, 3.2, 3.05]], "O": [[8.31, 0.38, 10.31], [1.0, 7.08, 4.17], [3.13, 5.58, 8.95], [2.25, 8.8, 10.06], [4.72, 7.28, 7.04], [2.33, 9.12, 2.95], [8.88, 7.13, 3.4], [4.78, 5.31, 0.14], [9.66, 4.81, 10.12], [7.17, 2.4, 7.17], [7.42, 4.82, 8.1], [2.09, 0.86, 1.58], [5.58, 3.48, 2.77], [7.78, 2.82, 9.79], [5.52, 0.35, 4.88], [3.87, 0.49, 9.99], [3.3, 3.47, 2.05], [7.27, 2.25, 4.42], [0.76, 4.6, 8.25], [3.19, 8.78, 6.12], [9.64, 1.22, 8.06], [5.23, 9.66, 2.41], [5.4, 3.57, 8.84], [6.15, 6.95, 2.01], [7.61, 6.68, 6.37], [7.05, 8.78, 5.1], [4.28, 9.41, 8.14], [9.66, 4.6, 1.86], [9.93, 9.58, 9.27], [7.41, 8.83, 7.95], [0.56, 6.84, 9.71], [7.33, 5.01, 0.66], [8.96, 7.01, 0.7], [5.94, 4.46, 5.18], [4.43, 1.24, 7.54], [8.49, 2.16, 1.49], [7.83, 4.79, 3.55], [0.16, 0.91, 10.41], [0.34, 2.55, 1.62], [2.42, 0.52, 5.19], [2.98, 4.72, 6.48], [0.62, 1.93, 5.99], [3.92, 7.83, 1.18], [6.05, 1.57, 0.58], [0.02, 8.2, 1.93], [1.35, 4.29, 3.74], [9.51, 6.34, 8.05], [6.41, 7.12, 10.13], [9.24, 4.57, 6.06], [3.79, 2.57, 4.14], [0.4, 10.13, 6.52], [2.17, 2.71, 10.41], [4.74, 7.75, 3.98], [9.92, 2.83, 3.78], [3.57, 5.63, 3.37], [8.25, 9.25, 1.79], [1.62, 5.5, 1.44], [9.4, 8.49, 6.18], [8.94, 0.12, 5.16], [2.12, 0.22, 7.93], [10.78, 9.56, 4.05], [1.63, 6.82, 7.14]], "Si": [[6.11, 6.09, 0.58], [1.44, 0.62, 6.47], [4.93, 8.05, 2.39], [2.12, 5.35, 7.68], [6.95, 3.26, 8.49], [3.72, 0.15, 8.42], [0.91, 8.44, 3.29], [8.91, 5.37, 0.62], [9.2, 7.99, 2.06], [7.57, 1.73, 0.18], [10.58, 5.61, 9.06], [2.42, 4.84, 2.62], [8.5, 5.52, 7.1], [6.74, 3.7, 3.96], [1.24, 1.76, 0.48], [7.79, 8.37, 6.49], [9.7, 2.97, 2.19], [9.78, 0.41, 9.4], [10.03, 9.78, 5.44]], "Y": [[6.71, 6.58, 4.29], [3.19, 9.93, 0.79], [10.14, 5.33, 4.06], [9.15, 2.17, 6.08], [7.17, 10.68, 3.72], [7.97, 8.83, 10.04], [4.28, 2.82, 10.66], [3.88, 9.92, 4.42], [5.26, 5.84, 8.57], [1.52, 2.1, 3.78], [2.53, 6.67, 10.77], [3.02, 6.58, 5.24], [0.98, 8.64, 8.36], [5.23, 2.25, 5.91]]}}, "density": {"method": "The volume that VASP's r²SCAN+rVV10 gave after the learned potential's quench.", "known_error": "It was 4% from the measured density (root mean square) in 45 oxide glasses and dense films.", "g_per_cm3": 3.68}, "thermal_conductivity": {"method": "Calculated by the harmonic theory of Allen and Feldman, in r²SCAN+rVV10 without spin, by our plane-wave PAW DFT code. That relaxed the cell's atoms again at its volume, to 0.003 eV/Å, and found its force constants by perturbation theory, at 500 eV and Γ. They were interpolated to 4×4×4 wavevectors, with the long-ranged forces of the Born charges. A mode's diffusivity sums its couplings to the others by the heat flux, and we gave that sum's delta function a Gaussian's standard deviation of 1.3 meV, which is four spacings of the lower half of the modes. The modes have Bose–Einstein statistics, and the structure is frozen at every temperature. Anharmonicity, the long free paths of sound waves, any electrons' heat and a film's interfaces are left out.", "known_error": "It usually reads low, and it failed its check on films. For about 55 bulk oxide glasses at room temperature, it gave a median 0.8 of the measured value, and 0.65 to 1.1 for eight in ten. About a quarter of those were measured as diffusivities, which we multiplied by our own heat capacities. For 19 oxide and nitride films the median was 0.8 too, but that range was 0.5 to 1.6, and it predicted the changes between one laboratory's films no better than assuming none. In–Zn and In–Ga–Zn oxides read 0.45 to 0.75, and no oxide of Hf or Zr could be checked. Other temperatures are nearly unchecked, and the cold values can be much lower still, as Si₃N₄'s was at 100 K.", "at_300_k_w_per_m_k": 0.708, "along_x_y_and_z_at_300_k_w_per_m_k": [0.778, 0.638, 0.709], "by_temperature_w_per_m_k": {"100 K": 0.39, "150 K": 0.52, "200 K": 0.606, "250 K": 0.665, "300 K": 0.708, "400 K": 0.767, "500 K": 0.803, "600 K": 0.826}}, "dielectric_response": {"method": "Perturbation theory in r²SCAN+rVV10 by our DFT code, on a shifted 2×2×2 mesh, with the ions' part from the harmonic modes at Γ. One soft mode can dominate that part in a cell.", "known_error": "These weren't themselves checked against measurements. In 356 oxide cells both constants were a median 2% above those of a method in VASP, whose static constant erred by about 25% against measured oxides. That one was 1.6 to 1.8 times too high for five of nine films with much La or Zr, and only 0.4 to 0.6 of the four highest measured constants, those of Nb₂O₅, SrTa₂O₆, LaLuO₃ and a bismuth borate.", "electronic_dielectric_constant": 2.96, "static_dielectric_constant": 9.47, "mean_born_charges_e": {"B": 2.09, "O": -1.88, "Si": 3.22, "Y": 3.68}}, "run_times": ["r²SCAN+rVV10 relaxation, perturbation theory with a field and Allen–Feldman sums in our DFT code (97 atoms): 443 s on 16 vCPUs (AMD EPYC)."]}